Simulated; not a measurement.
{"formula": "Pd2Te3", "space_group": "R-3c", "property": "plasma frequency and Fermi velocity", "method": {"name": "r²SCAN+rVV10", "program": "The DFT code and BoltzTraP2 26.3.1", "known_error": "In our tests on 28 metals, its plasma frequencies missed the measured ones by 13% in the median and were mostly too high, most of all in the magnets Fe and FeSn, at 1.7 and 2.6 times the measured."}, "notes": ["BoltzTraP2 interpolated the bands from 4579 irreducible k-points. The sums over the Fermi surface are at 300 K, without spin–orbit coupling. The plasma frequency is Drude's, unscreened. All electrons are taken to have one mean free path λ, which isn't calculated. Correlations that make electrons heavier are left out."], "caution": "The crystal's structure or ground state is in some doubt; see the notes after the results.", "values": {"plasma_frequency_eV": 3.84, "rms_fermi_velocity_1e5_m_per_s": 5.36, "resistivity_times_mean_free_path_1e-16_ohm_m2": 19.1, "lowest_plasma_frequency_eV": 3.7, "highest_plasma_frequency_eV": 4.1, "resistivity_times_mean_free_path_along_best_axis_1e-16_ohm_m2": 18.2, "resistivity_times_mean_free_path_along_worst_axis_1e-16_ohm_m2": 19.5}, "structure": {"cell": {"a": 6.962, "c": 17.551}, "sites": [["Pd", "12c", 0, 0, 0.1522], ["Te", "18e", 0.3072, 0, 0.25]], "relaxed_in": "r²SCAN+rVV10", "starting_structure": "a calculated one from the Alexandria database"}, "ground_state": {"method": "r²SCAN+rVV10", "program": "dft", "energy_above_hull_meV_per_atom": 57, "magnetic_order": "none"}, "notes_on_the_results": {"notes": ["The plasma frequency is 3.70 eV in the ab plane and 4.10 along c, with a root mean square of 3.84. On their own k-mesh, these sums have 0.48 states per eV and atom at the Fermi level.", "The resistivity times λ is 19.5 × 10⁻¹⁶ Ω m² in the ab plane and 18.2 along c, with a harmonic mean of 19.1.", "The remaining notes are on the crystal's structure and ground state.", "Another structure of this formula, one from OQMD in space group P-3m1, lies 45 meV per atom below the crystal."]}, "run_times": {"this_property": ["r²SCAN+rVV10 single point with band energies, 15 runs (10 atoms, 6×6×6 k-mesh): from 8 s (bands at 44 k-points) to 41 s (bands at 1,145 k-points) on 16 vCPUs (AMD EPYC), summing to 6.6 min.", "BoltzTraP2, band interpolation and Boltzmann transport, 5 runs (10 atoms, 5 bands): from 3 s (44 irreducible k-points) to 16 s (1,652 irreducible k-points) on 4 vCPUs (Intel Xeon), summing to 32 s.", "BoltzTraP2, band interpolation and Boltzmann transport (10 atoms, 5 bands, 4,579 irreducible k-points): 76 s on 32 vCPUs (AMD EPYC).", "Together these used 2.5 vCPU-hours."]}}